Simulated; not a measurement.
{"formula": "Ba3SrFe2O9", "space_group": "P-3m1", "property": "magnetic ordering temperature, exchange couplings and magnons", "method": {"name": "r²SCAN+U (U = 2.5 eV on Fe) fit to collinear orders' energies, with a classical Monte Carlo", "program": "The DFT code and UppASD 6.0.2", "known_error": "On oxides and fluorides with a U it was mostly too low, and came within a quarter of the measured ordering temperature for 7 of 9 in our first test but only 1 of 11 in a second, where it gave 0.1 to 2 times the measured one, and it was far too high for a ferromagnetic iodide."}, "notes": ["The couplings are from the energies of collinear orders, with the relaxed crystal held. 12 runs were made, in cells of up to 30 atoms. The k-meshes have 45 to 100 points.", "The magnons are from linear spin-wave theory without anisotropy.", "The Curie–Weiss temperature is much rougher than an ordering temperature, and can have the wrong sign where couplings compete.", "A coupling's neighbours are the number of such pairs that an atom of its first site has, on average.", "With the same couplings, quantum spins S would have mean-field and Curie–Weiss temperatures (S + 1)/S times as large as these classical ones.", "With a U the couplings and magnons may still be too strong. Classical spins order too low, which can hide that in the temperature.", "The remaining notes are on the crystal's structure and ground state.", "In our tests on oxides, the gap in r²SCAN with a U missed measured ones by 0.5 eV on average, and was about as often too wide as too narrow.", "r²SCAN+U can choose the wrong magnetic order, or give one to a crystal that really has none."], "structure": {"cell": {"a": 5.74, "c": 7.339}, "sites": [["Ba", "1a", 0, 0, 0], ["Ba", "2d", "1/3", "2/3", 0.301], ["Sr", "1b", 0, 0, 0.5], ["Fe", "2d", "1/3", "2/3", 0.8399], ["O", "3e", 0.5, 0, 0], ["O", "6i", 0.1839, 0.8161, 0.7034]], "relaxed_in": "r²SCAN+U (U = 2.5 eV on Fe)", "starting_structure": "a calculated one from the Alexandria database"}, "values": {"neel_temperature_K": 42, "mean_field_temperature_K": 92, "curie_weiss_temperature_K": 73, "model_keeps_the_order": true, "magnon_bandwidth_meV": 40, "fastest_magnon_speed_km_per_s": 1.8, "slowest_magnon_speed_km_per_s": 1.2, "mean_spins_with_what_they_induce_μB": {"Fe": 3.0}, "chief_couplings": [{"pair": "Fe–Fe", "distance_Å": 4.06, "neighbours": 3, "spins": "parallel", "J_meV": 9.5}, {"pair": "Fe–Fe", "distance_Å": 5.74, "neighbours": 6, "spins": "parallel", "J_meV": -1.2}, {"pair": "Fe–Fe", "distance_Å": 5.99, "neighbours": 3, "spins": "opposed", "J_meV": -0.8}]}, "ground_state": {"method": "r²SCAN+U", "program": "dft", "energy_above_hull_meV_per_atom": 86, "magnetic_order": "antiferromagnetic"}, "notes_on_the_results": {"notes": ["They are fitted to E = −Σ J e·e over pairs of unit vectors, so a positive J favours parallel spins. There are 5 couplings, out to 7.3 Å, which take in those of longer bonds. Of the couplings, 2 are too small to tell from none, and taken as none. The fit misses the energies by 0.20 meV per spin, where those energies span 31 meV per spin.", "All of one atom's couplings add up to: Fe +23.8 meV. In such a sum each counts as positive where it favours this order. In the model, parallel spins lie 2.5 meV per spin above this order, with the structure held.", "In the model this order is stable against every small turn, so no spiral, canting or other order lies lower."]}, "run_times": {"this_property": ["r²SCAN+U single point, 10 runs (30 atoms, spin-polarised): from 10 s (50 k-points) to 32 s (48 k-points) on 16 vCPUs (AMD EPYC), summing to 2.5 min.", "r²SCAN+U single point, 2 runs (15 atoms, 100 k-points, spin-polarised): 21 to 23 s each on 4 vCPUs (AMD EPYC).", "UppASD, classical Heisenberg Monte Carlo temperature scan with the model's ground state and spin waves (4 spins and 24 couplings per cell, supercells of some thousands of spins): 16 s on 16 vCPUs (Intel Xeon).", "Together these used 47 vCPU-minutes."]}}